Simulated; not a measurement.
{"material": "amorphous SiO₂/largely crystalline HfO₂ with an oxide layer of 50% Ga and 50% In, at 10.9×10¹⁴ cations/cm²", "family": "thinner and thicker dipole layers between amorphous silica and largely crystalline hafnia", "design": {"dopant": "In", "codopant": "Ga", "share": 50, "cations": 12}, "added_cations_1e14_per_cm2": {"Ga": 5.44, "In": 5.44}, "method": "Learned potentials made this structure. NEP89 quenched the two films, and PET-MAD relaxed them, and then, with every mass set to 25 u, melted the middle of the stack at 5000 K, held it at 3200 K for 4.5 ps, cooled it to 1400 K in 9 ps and then to 100 K, and relaxed it. r²SCAN at 500 eV (PAW, Γ point, dipole correction) then relaxed it for up to 12 steps, towards 0.12 eV/Å. Atoms tagged 0 stayed where the potentials put them, and those tagged 2 moved as one body. The undoped stacks' and crystalline oxides' values were calculated beforehand in the DFT code, with the same PAW files. A threshold shift is the vacuum step of a blank, which is the same stack with a layer of HfO₂, less this stack's. The blank's layer has as many cations as this one. What HSE06 adds to the blank is taken from a blank with eight. No cell was tested for whether bonds still join the silica to the hafnia.", "check_against_measurements": "At this dose the method failed its check. With La, Al and Y, mean shifts from the blank were 0.37 V off, where predicting no shift gives 0.29, though the three came out in the measured order. From the stack with no layer, which wasn't the check's zero, they were 0.20 V off. The measured values were interpolated or scaled from other doses, and the other elements and quantities are unchecked at this one. No measured shift was compared for Ga. No measured shift was compared for In.", "limits": "There is no silicon channel, gate metal or fixed charge, and the layer was put at the interface by hand. The potentials have no explicit long-range electrostatics. PET-MAD's energies favour large dipoles more than r²SCAN's do, so it probably exaggerates differences between layers. The slab's free faces can set its gap. The melt's height is fixed by an assumed volume for each oxide, which the added thickness mostly repeats.", "note": "This is one small glass. Its step scatters from glass to glass by 0.6 to 1.2 V, depending on the layer, so only the mean of many is a prediction. A state's shares are as the DFT code divides it among the atoms, and another division would give other shares.", "zero_of_the_shifts": "The blank only adds HfO₂ to HfO₂, which should shift nothing, yet its vacuum step lies 0.41 ± 0.05 V from that of the stack with no layer, for an unknown cause. So the zero of these shifts is unsure by about that much, and those from the blank were mostly more negative than the measured ones. This layer's mean shift is negative from the blank and positive from the stack with no layer, so the calculation doesn't show which way it moves a threshold.", "threshold_shift_of_all_cells_V": {"mean": -0.045, "standard_error": 0.074, "cells": 126, "mean_from_the_stack_with_no_layer": 0.359}, "r2SCAN": {"vacuum_step_hafnia_less_silica_eV": -0.454, "slab_gap_eV": 2.373, "highest_filled_state_shares": {"O": 0.94, "Si": 0.0, "Hf": 0.05, "Ga": 0.0, "In": 0.01}, "lowest_empty_state_shares": {"O": 0.57, "Si": 0.03, "Hf": 0.04, "Ga": 0.07, "In": 0.29}, "threshold_shift_V": -1.591, "largest_force_left_eV_per_angstrom": 0.06, "dopants": {"Ga": {"effective_coordination_number": 3.87, "oxygen_bond_angstrom": 1.841, "share_of_its_oxygens_on_Si": 0.28, "share_of_its_oxygens_on_Hf": 0.61}, "In": {"effective_coordination_number": 4.43, "oxygen_bond_angstrom": 2.12, "share_of_its_oxygens_on_Si": 0.24, "share_of_its_oxygens_on_Hf": 0.57}}, "Si_O_Si_bridges": 43, "oxygens_on_one_Si": 10, "O_O_bonds": 0}, "structure_from_the_learned_potentials": {"cell_angstrom": [10.5, 10.5, 30.0], "elements": "O O O O Si O O Si O O O Si O O Si O O Si O O O O O O O O O O Si O Si O Si O O Si O Si O O O O Si O Si O O Si O O Si Si Si O O Si O O O O O Si Si O Si Si O Si Si Si O O O O O O O O O O Hf Hf Hf Hf Hf O Hf O O Hf Hf O O O O O O O O Hf O O O Hf Hf O Hf O O Hf Hf O Hf O O Hf O O O O O O Hf O O Hf Hf Hf O O Hf Hf Hf O Hf O O O O O O O O O Ga O O In O In O In O O Ga O In O O O O O In O Ga O Ga Ga O O O In O Ga", "tags": "010000101011000010001100101101100111011101101010101010001111111000110110212121212221211122121222221122121221111222212111122112112111222211111221111111111111111111111111111111", "positions_angstrom": [[1.927, 1.31, 7.7], [7.201, 0.629, 18.207], [3.949, 4.829, 5.929], [0.362, 1.265, 5.579], [1.901, 1.433, 6.067], [4.692, 8.739, 5.444], [6.098, 6.811, 11.776], [2.369, 4.428, 6.058], [1.61, 1.556, 11.982], [0.579, 6.617, 7.502], [1.139, 6.742, 11.559], [7.415, 6.283, 10.863], [9.398, 4.539, 7.28], [5.057, 4.369, 8.129], [8.849, 8.543, 6.124], [2.846, 0.21, 5.552], [1.452, 9.344, 12.074], [0.757, 1.27, 8.816], [10.086, 7.746, 5.403], [2.122, 8.178, 5.924], [10.062, 0.4, 12.967], [0.528, 3.643, 17.928], [7.41, 8.107, 5.491], [7.438, 3.297, 8.505], [5.111, 3.154, 10.35], [5.612, 6.641, 6.738], [4.827, 7.855, 9.494], [3.65, 7.958, 11.755], [5.364, 5.053, 6.698], [0.087, 3.802, 11.83], [4.231, 4.132, 11.341], [6.166, 9.104, 7.563], [8.04, 3.655, 7.028], [2.693, 3.738, 11.389], [0.015, 5.349, 9.598], [8.629, 8.434, 9.24], [9.86, 1.13, 8.012], [0.713, 0.242, 11.752], [6.925, 6.793, 18.284], [0.947, 2.658, 9.656], [2.357, 2.89, 5.505], [7.518, 7.332, 9.665], [0.74, 10.282, 17.088], [6.804, 4.389, 6.217], [1.303, 2.972, 11.22], [1.598, 4.3, 7.514], [6.723, 9.413, 11.719], [5.981, 8.136, 6.255], [7.325, 1.451, 10.975], [1.528, 5.65, 5.304], [6.89, 10.486, 10.513], [9.491, 1.085, 6.424], [6.124, 3.867, 9.281], [8.904, 10.156, 5.973], [3.611, 9.394, 7.75], [0.962, 7.053, 5.985], [4.927, 4.231, 12.789], [8.105, 9.899, 9.584], [9.981, 7.991, 10.038], [0.546, 0.2, 10.096], [6.889, 4.921, 10.255], [9.706, 1.101, 14.447], [4.687, 7.055, 10.858], [8.875, 8.168, 7.698], [4.966, 9.235, 8.642], [0.256, 5.11, 8.018], [4.114, 5.602, 10.61], [10.289, 6.535, 10.672], [3.306, 9.262, 6.151], [2.065, 7.891, 12.231], [5.459, 10.42, 9.636], [8.444, 2.309, 6.204], [2.553, 6.519, 24.634], [1.19, 5.98, 18.828], [2.549, 1.27, 24.637], [3.108, 2.957, 17.457], [6.051, 8.959, 24.693], [1.22, 2.999, 20.237], [4.298, 1.309, 22.683], [4.015, 3.179, 19.961], [9.552, 5.148, 23.163], [4.301, 2.562, 24.267], [0.802, 7.811, 24.264], [10.382, 3.953, 16.094], [7.8, 7.812, 24.264], [9.616, 10.43, 21.067], [2.409, 4.163, 19.11], [5.422, 7.998, 20.022], [7.8, 1.312, 22.682], [0.802, 2.561, 24.265], [0.701, 1.048, 20.424], [2.552, 8.959, 24.696], [5.013, 1.239, 16.088], [0.803, 4.033, 22.876], [0.797, 1.31, 22.681], [2.552, 3.71, 24.694], [9.55, 6.516, 24.635], [7.798, 6.561, 22.68], [10.124, 5.434, 14.378], [3.995, 6.809, 20.614], [6.05, 6.518, 24.634], [9.552, 3.707, 24.688], [2.481, 5.311, 20.986], [2.554, 10.398, 23.168], [0.748, 6.813, 20.651], [6.051, 1.269, 24.637], [6.051, 5.148, 23.164], [9.244, 2.095, 19.964], [9.941, 5.118, 21.08], [9.803, 3.882, 19.576], [4.416, 1.303, 20.604], [7.801, 9.284, 22.877], [6.051, 10.398, 23.167], [9.552, 8.956, 24.688], [6.052, 3.71, 24.691], [7.784, 0.661, 20.307], [4.299, 6.559, 22.678], [10.196, 2.684, 14.434], [6.002, 5.549, 20.955], [1.8, 7.293, 16.191], [7.979, 4.639, 19.198], [4.301, 4.032, 22.877], [4.301, 7.81, 24.265], [6.394, 2.345, 20.274], [4.128, 5.568, 18.866], [7.802, 2.562, 24.265], [7.514, 7.248, 20.205], [7.79, 5.279, 17.183], [4.301, 9.282, 22.878], [6.823, 6.074, 15.664], [5.887, 4.081, 19.555], [3.334, 8.514, 15.503], [9.553, 10.397, 23.165], [0.805, 9.284, 22.878], [2.552, 5.147, 23.164], [7.801, 4.034, 22.876], [5.937, 0.047, 21.083], [0.802, 0.674, 18.43], [4.317, 0.425, 18.766], [9.491, 7.418, 19.996], [8.473, 3.422, 16.531], [9.552, 1.265, 24.637], [0.8, 6.558, 22.68], [2.925, 2.508, 14.594], [4.117, 1.249, 14.392], [3.536, 9.988, 14.172], [9.729, 5.837, 16.935], [5.827, 9.445, 18.548], [4.267, 5.301, 15.551], [5.276, 9.35, 13.075], [7.619, 9.172, 19.715], [7.049, 2.158, 12.848], [2.184, 7.456, 13.786], [8.067, 1.175, 14.613], [0.485, 7.106, 17.52], [2.401, 7.942, 20.51], [6.951, 1.966, 16.68], [7.709, 4.043, 13.249], [2.566, 0.435, 20.991], [1.699, 4.691, 15.642], [8.906, 6.162, 11.551], [0.077, 8.858, 17.445], [5.095, 6.354, 17.142], [4.62, 8.402, 17.054], [3.288, 3.79, 15.776], [4.918, 7.732, 14.329], [3.545, 1.144, 17.29], [1.246, 6.209, 14.735], [5.415, 0.994, 13.175], [10.437, 0.442, 15.769], [6.095, 3.952, 17.527], [5.697, 5.711, 13.989], [2.379, 10.232, 16.612], [9.516, 4.153, 13.199]]}, "structure_after_r2SCAN": {"cell_angstrom": [10.5, 10.5, 30.0], "elements": "O O O O Si O O Si O O O Si O O Si O O Si O O O O O O O O O O Si O Si O Si O O Si O Si O O O O Si O Si O O Si O O Si Si Si O O Si O O O O O Si Si O Si Si O Si Si Si O O O O O O O O O O Hf Hf Hf Hf Hf O Hf O O Hf Hf O O O O O O O O Hf O O O Hf Hf O Hf O O Hf Hf O Hf O O Hf O O O O O O Hf O O Hf Hf Hf O O Hf Hf Hf O Hf O O O O O O O O O Ga O O In O In O In O O Ga O In O O O O O In O Ga O Ga Ga O O O In O Ga", "tags": "010000101011000010001100101101100111011101101010101010001111111000110110212121212221211122121222221122121221111222212111122112112111222211111221111111111111111111111111111111", "positions_angstrom": [[1.927, 1.31, 7.7], [6.951, 0.448, 18.111], [3.949, 4.829, 5.929], [0.362, 1.265, 5.579], [1.901, 1.433, 6.067], [4.692, 8.739, 5.444], [6.017, 6.805, 11.735], [2.369, 4.428, 6.058], [1.497, 1.502, 11.995], [0.579, 6.617, 7.502], [1.08, 6.699, 11.522], [7.351, 6.292, 10.846], [9.398, 4.539, 7.28], [5.057, 4.369, 8.129], [8.849, 8.543, 6.124], [2.846, 0.21, 5.552], [1.325, 9.29, 12.092], [0.757, 1.27, 8.816], [10.086, 7.746, 5.403], [2.122, 8.178, 5.924], [9.891, 0.344, 12.86], [0.307, 3.477, 17.824], [7.41, 8.107, 5.491], [7.438, 3.297, 8.505], [5.09, 3.111, 10.3], [5.612, 6.641, 6.738], [4.794, 7.832, 9.461], [3.545, 7.931, 11.685], [5.364, 5.053, 6.698], [0.082, 3.825, 11.812], [4.199, 4.072, 11.292], [6.166, 9.104, 7.563], [8.04, 3.655, 7.028], [2.682, 3.635, 11.378], [-0.041, 5.34, 9.581], [8.592, 8.437, 9.237], [9.86, 1.13, 8.012], [0.607, 0.189, 11.722], [6.688, 6.586, 18.214], [0.925, 2.645, 9.662], [2.357, 2.89, 5.505], [7.476, 7.332, 9.643], [0.511, 10.158, 16.946], [6.804, 4.389, 6.217], [1.261, 2.928, 11.238], [1.598, 4.3, 7.514], [6.702, 9.395, 11.723], [5.981, 8.136, 6.255], [7.277, 1.454, 10.978], [1.528, 5.65, 5.304], [6.865, 10.482, 10.531], [9.491, 1.085, 6.424], [6.117, 3.849, 9.271], [8.904, 10.156, 5.973], [3.611, 9.394, 7.75], [0.962, 7.053, 5.985], [4.941, 4.129, 12.721], [8.079, 9.903, 9.588], [9.93, 7.982, 10.045], [0.546, 0.164, 10.058], [6.842, 4.921, 10.244], [9.495, 1.038, 14.334], [4.604, 7.031, 10.821], [8.875, 8.168, 7.698], [4.966, 9.235, 8.642], [0.256, 5.11, 8.018], [4.052, 5.56, 10.604], [10.223, 6.515, 10.661], [3.306, 9.262, 6.151], [1.984, 7.851, 12.211], [5.435, 10.408, 9.647], [8.444, 2.309, 6.204], [2.294, 6.302, 24.509], [0.992, 5.824, 18.693], [2.29, 1.053, 24.512], [2.896, 2.79, 17.324], [5.792, 8.743, 24.568], [0.972, 2.803, 20.116], [4.039, 1.093, 22.558], [3.764, 2.982, 19.826], [9.293, 4.931, 23.038], [4.042, 2.346, 24.142], [0.543, 7.595, 24.14], [10.185, 3.865, 16.01], [7.541, 7.596, 24.139], [9.376, 10.227, 20.946], [2.161, 3.981, 18.993], [5.193, 7.793, 19.939], [7.541, 1.095, 22.557], [0.542, 2.345, 24.14], [0.461, 0.854, 20.318], [2.293, 8.743, 24.571], [4.806, 1.095, 15.972], [0.544, 3.817, 22.752], [0.538, 1.094, 22.556], [2.293, 3.494, 24.569], [9.291, 6.3, 24.51], [7.539, 6.345, 22.555], [10.032, 5.385, 14.296], [3.757, 6.606, 20.503], [5.79, 6.302, 24.51], [9.292, 3.491, 24.563], [2.224, 5.11, 20.858], [2.295, 10.181, 23.043], [0.512, 6.602, 20.529], [5.792, 1.053, 24.512], [5.792, 4.932, 23.039], [8.994, 1.886, 19.842], [9.683, 4.916, 20.954], [9.559, 3.664, 19.463], [4.155, 1.117, 20.489], [7.542, 9.068, 22.752], [5.792, 10.182, 23.042], [9.293, 8.74, 24.563], [5.793, 3.493, 24.566], [7.542, 0.463, 20.207], [4.04, 6.343, 22.553], [10.001, 2.615, 14.323], [5.742, 5.328, 20.841], [1.633, 7.209, 16.154], [7.73, 4.431, 19.1], [4.042, 3.816, 22.752], [4.042, 7.594, 24.14], [6.141, 2.153, 20.175], [3.888, 5.382, 18.745], [7.543, 2.346, 24.14], [7.288, 7.045, 20.126], [7.576, 5.104, 17.112], [4.042, 9.066, 22.753], [6.639, 5.952, 15.616], [5.646, 3.872, 19.435], [3.158, 8.43, 15.437], [9.294, 10.181, 23.04], [0.546, 9.068, 22.753], [2.293, 4.931, 23.039], [7.542, 3.818, 22.751], [5.673, -0.154, 20.945], [0.594, 0.51, 18.31], [4.057, 0.238, 18.652], [9.27, 7.188, 19.783], [8.298, 3.254, 16.473], [9.292, 1.049, 24.512], [0.541, 6.342, 22.555], [2.791, 2.493, 14.407], [3.91, 1.159, 14.274], [3.405, 9.886, 14.073], [9.502, 5.696, 16.847], [5.593, 9.273, 18.496], [4.06, 5.232, 15.421], [5.238, 9.326, 13.07], [7.396, 8.963, 19.63], [6.813, 2.233, 12.799], [2.103, 7.352, 13.746], [7.858, 1.119, 14.501], [0.243, 6.996, 17.448], [2.161, 7.736, 20.423], [6.75, 1.802, 16.59], [7.615, 4.063, 13.171], [2.312, 0.233, 20.87], [1.535, 4.583, 15.647], [8.84, 6.15, 11.534], [-0.18, 8.738, 17.25], [4.875, 6.207, 17.071], [4.427, 8.256, 16.974], [3.128, 3.685, 15.685], [4.817, 7.688, 14.252], [3.344, 0.994, 17.174], [1.152, 6.108, 14.716], [5.239, 0.97, 13.066], [10.219, 0.364, 15.651], [5.866, 3.766, 17.388], [5.55, 5.687, 13.93], [2.152, 10.101, 16.462], [9.414, 4.128, 13.11]]}, "run_times": ["melt and quench of 2 cells with the learned potential PET-MAD, 64 runs (174 atoms): 2,272 to 5,808 s each on 4 vCPUs (AMD EPYC, Intel Xeon).", "r²SCAN relaxation, 127 runs (174 atoms): 98 to 1,355 s each on 16 vCPUs (AMD EPYC, Intel Xeon).", "HSE06 single point, 4 runs (174 atoms): 565 to 763 s each on 16 vCPUs (AMD EPYC)."]}